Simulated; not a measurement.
{"formula": "SrTeS3", "space_group": "P2_1/m", "property": "refractive index and optical absorption", "method": {"name": "r²SCAN+rVV10 by independent particles, moved to HSE06's gap, without excitons, local fields, phonons or spin–orbit coupling", "program": "dft", "known_error": "In our tests on 54 crystals with direct gaps over 1.2 eV, it missed the refractive index measured below the gap by 3% on average, while Abbe numbers were about a quarter too high, and absorption near the edge was often only half the measured."}, "notes": ["If p, d or f levels of Te form a band edge, spin–orbit coupling mixes them, which can brighten a weak or forbidden transition, though not one that parity forbids, and can shrink the spread between polarisations.", "Coordinates of k are in the reciprocal axes of the conventional cell.", "The remaining notes are on the crystal's structure and ground state.", "Without spin–orbit coupling, a narrow gap in r²SCAN+rVV10 of a compound of Sb, Te, Hg or Tl can be too wide as well as too narrow."], "caution": "Some of these results are doubtful; see the notes after them.", "values": {"refractive_index_at_long_wavelengths": 3.27, "electronic_permittivity": 10.7, "refractive_index_at_589_nm": 4.18, "refractive_index_at_589_nm_by_polarisation": {"nearly perpendicular to the ab plane": 3.35, "at 10° from a": 4.12, "along b": 4.91}, "birefringence_at_long_wavelengths": 0.636, "birefringence_at_589_nm": 1.565, "abbe_number": null, "onset_of_direct_absorption_at_1_per_μm_eV": 1.19, "onset_above_band_gap_eV": 0.22, "onset_of_direct_absorption_at_10_per_μm_eV": 2.06, "direct_absorption_at_589_nm_per_μm": 11, "efficiency_of_an_ideal_solar_cell_0.5_μm_thick_by_direct_absorption_percent": 25.5}, "structure": {"cell": {"a": 7.777, "b": 3.961, "c": 8.25, "beta": 98.22}, "sites": [["Sr", "2e", 0.1599, 0.25, 0.2881], ["Te", "2e", 0.672, 0.25, 0.1709], ["S", "2e", 0.1185, 0.25, 0.9054], ["S", "2e", 0.5627, 0.25, 0.7941], ["S", "2e", 0.8179, 0.25, 0.4418]], "relaxed_in": "r²SCAN+rVV10", "starting_structure": "a calculated one from the Alexandria database"}, "ground_state": {"method": "r²SCAN+rVV10", "program": "dft", "energy_above_hull_meV_per_atom": 109, "magnetic_order": "none"}, "notes_on_the_results": {"notes": ["Every transition is moved up by 0.35 eV, which makes the least direct gap 0.97 eV, as in HSE06. That is also its band gap.", "The transition across r²SCAN+rVV10's least direct gap, at the zone-boundary point k = (0.5, 0, 0), is weak: its Kane energy 2|p|²/m is 0.66 eV, as a mean over polarisations. The first transition at that point whose mean Kane energy is 1 eV or more lies 1.08 eV higher.", "Some polarisation reaches 1 per μm at 0.99 eV, and at 1.66 eV all of them do, a spread of 0.67 eV. The first polarisation lies at 27° from c and the last at 48° from a, 76° apart.", "Up to 8 eV, the mean ε₂, smoothed by 0.1 eV, has a peak of 17 at 3.4 eV.", "Light of 589 nm lies above the direct gap, so the index there is the real part of a complex one, which we haven't tested and which can change fast with the wavelength. The mean index rises by 0.0017 from 656 to 486 nm, for an Abbe number of 1906.9, which doesn't count, since the crystal absorbs at or near those wavelengths.", "Sunlight (AM1.5G) offers 50.2 mA/cm² above the band gap of 0.97 eV, of which a film 500 nm thick on a mirror, with no reflection at its front, absorbs 41.3. With only the radiative loss of a perfect absorber with that gap, a film's efficiency would be 25.5%.", "Spin–orbit coupling, which is left out, narrows the least direct gap by 0.06 eV, and may move the onsets by as much.", "The onsets share the error of HSE06's gap. In our tests on 27 semiconductors to which it gave under 1 eV, HSE06 missed the measured gap by 0.2 eV on average.", "The remaining notes are on the crystal's structure and ground state.", "The crystal lies 109 meV per atom above another structure of this formula, one built by analogy with a form of SrSnS₃, in space group P2_12_12_1."]}, "run_times": {"this_property": ["HSE06 single point with band energies (10 atoms, 72 k-points, bands at 4 k-points): 28 s on 16 vCPUs (Intel Xeon).", "r²SCAN+rVV10 single point with independent-particle optics (10 atoms, 140 k-points, 70-point k-mesh for the optics, 101 bands, k·p interpolation between the k-points): 79 s on 4 vCPUs (Intel Xeon).", "r²SCAN+rVV10 single point with independent-particle optics (10 atoms, 140 k-points, 1 k-point for the optics, 26 empty bands): 47 s on 4 vCPUs (Intel Xeon).", "Together these used 16 vCPU-minutes."]}}